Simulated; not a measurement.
{"formula": "CaWB4", "space_group": "Pbam", "property": "relaxed structure and formation energy", "method": {"name": "r²SCAN", "program": "dft", "known_error": "On alloys and other crystals with few anions or none in our tests, it missed measured formation enthalpies by 0.05 eV per atom and volumes by 1.5% on average. Its competing phases and elements may have used any of our builds. Put on one zero, their energies agreed within 0.13 meV per atom in nine of ten, but about one magnetic run in fifty ended in another state."}, "notes": ["A learned potential took the relaxation's first steps, and DFT finished it. No distortion of lower symmetry was looked for, except any that an order of spins or orbitals brings, so the crystal may be unstable against one.", "The values with spin–orbit coupling rest on a further run, with no atom moved. All the others leave it out.", "The hull is built from a list of measured and predicted phases of these elements, in the same method. Most of those were relaxed by a learned potential and then loosely by DFT, which in a few left the potential's cell as it was.", "In our tests the cohesive energies of 22 transition metals missed by 0.4 eV per atom on average, and a compound carries its elements' errors in proportion.", "A label such as B1 counts that element's sites, in the structure's order.", "The formation energy is relative to fcc Ca, bcc W and α-rhombohedral B.", "Our list of phases has no other structure of this formula, so none was compared."], "caution": "Some of these results are doubtful; see the notes after them.", "values": {"formation_energy_eV_per_atom": -0.378, "energy_above_hull_meV_per_atom": 49, "cohesive_energy_eV_per_atom": 6.18, "band_gap_eV": 0.0, "states_at_fermi_level_per_eV_per_atom": 0.08, "unenhanced_sommerfeld_coefficient_mJ_per_K2_per_mol_of_atoms": 0.19, "density_g_per_cm3": 7.02, "volume_Å3_per_atom": 10.53, "magnetic_order": "none", "formation_energy_with_spin_orbit_eV_per_atom": -0.368, "band_gap_with_spin_orbit_eV": 0.0, "states_at_fermi_level_with_spin_orbit_per_eV_per_atom": 0.09, "dimensions_of_bonding": 3, "is_polar": false, "nearest_neighbours_Å": {"B–B": 1.8, "W–B": 2.33, "Ca–B": 2.65}, "neighbours": {"Ca": "14 B at 2.65 to 2.82 Å", "W": "10 B (2 at 2.33, 2 at 2.34 and 6 at 2.35 Å) and 1 W at 2.58 Å", "B1": "3 B (1 at 1.82, 1 at 1.83 and 1 at 1.93 Å), 2 W at 2.35 Å and 4 Ca (2 at 2.69 and 2 at 2.82 Å)", "B2": "3 B (1 at 1.81, 1 at 1.82 and 1 at 1.83 Å), 4 W (2 at 2.34 and 2 at 2.35 Å) and 2 Ca at 2.65 Å", "B3": "3 B (1 at 1.80, 1 at 1.81 and 1 at 1.90 Å), 2 W at 2.35 Å and 4 Ca (2 at 2.74 and 2 at 2.77 Å)", "B4": "3 B (1 at 1.83, 1 at 1.90 and 1 at 1.93 Å), 2 W at 2.33 Å and 4 Ca (2 at 2.72 and 2 at 2.79 Å)"}, "shortest_distances_of_other_pairs_Å": {"Ca–W": 3.14, "Ca–Ca": 3.46}, "lowest_mixture_of_other_formulas": [{"formula": "CaB4", "space_group": "P4/mbm", "share_of_atoms": 0.417, "formation_energy_eV_per_atom": -0.466, "structure_is_from": "the Materials Project"}, {"formula": "CaWB3", "space_group": "P2_1/m", "share_of_atoms": 0.417, "formation_energy_eV_per_atom": -0.406, "structure_is_by_analogy": true}, {"formula": "WB", "space_group": "I4_1/amd", "share_of_atoms": 0.167, "formation_energy_eV_per_atom": -0.379, "structure_is_from": "the Materials Project"}], "energy_above_that_mixture_meV_per_atom": 49}, "structure": {"cell": {"a": 6.15, "b": 11.89, "c": 3.455}, "sites": [["Ca", "4g", 0.1248, 0.1509, 0], ["W", "4g", 0.1296, 0.4149, 0], ["B", "4h", 0.0232, 0.6936, 0.5], ["B", "4h", 0.1166, 0.5481, 0.5], ["B", "4h", 0.1328, 0.9683, 0.5], ["B", "4h", 0.209, 0.8137, 0.5]], "relaxed_in": "r²SCAN", "before_relaxation": {"source": "a calculated one from the Alexandria database", "space_group": "Pbam", "cell": {"a": 6.159, "b": 11.904, "c": 3.479}, "sites": [["Ca", "4g", 0.1252, 0.1509, 0], ["W", "4g", 0.1304, 0.4147, 0], ["B", "4h", 0.0227, 0.6938, 0.5], ["B", "4h", 0.1167, 0.5484, 0.5], ["B", "4h", 0.1325, 0.9683, 0.5], ["B", "4h", 0.2083, 0.8135, 0.5]]}}, "notes_on_the_results": {"notes": ["The states at the Fermi level are averaged over about 0.1 eV. Its bands overlap so little that this average may be what gives it most of them, so they and the Sommerfeld coefficient are only rough.", "No moments survive from a start with parallel spins.", "It has no gap, as the valence and conduction bands overlap, by at least 0.16 eV.", "With spin–orbit coupling it has no gap, as the valence and conduction bands overlap by at least 0.13 eV. Without it there is none, as they overlap by at least 0.16 eV. The two overlaps come from different k-points, so a change in them needn't all be the coupling's.", "Its bands, in r²SCAN, touch or overlap only slightly, and that functional can close a real gap."]}, "run_times": {"relaxation_and_ground_state": ["The learned potential PET-MAD, first guess at the structure, which DFT may not use (24 atoms): 12 s on 4 vCPUs (AMD EPYC).", "r²SCAN single point, 2 runs (24 atoms): 21 s (32 k-points, spin-polarised) and 21 s (150 k-points, light settings) on 4 vCPUs (Intel Xeon).", "r²SCAN single point, 2 runs (24 atoms): 13 s (150 k-points, spin-polarised, light settings) and 21 s (360 k-points) on 16 vCPUs (Intel Xeon).", "r²SCAN relaxation (24 atoms, 162 k-points, 6 steps): 23 s on 16 vCPUs (Intel Xeon).", "r²SCAN single point with band energies, 4 runs (24 atoms, 180 k-points): from 11 s (bands at 15 k-points) to 33 s (bands at 529 k-points) on 16 vCPUs (Intel Xeon), summing to 81 s.", "r²SCAN single point with density of states (24 atoms, 135 k-points, 1,080-point k-mesh for the density of states): 16 s on 16 vCPUs (Intel Xeon).", "r²SCAN+SOC single point with density of states (24 atoms, 135 k-points, 1,080-point k-mesh for the density of states): 1.9 min on 16 vCPUs (Intel Xeon).", "r²SCAN+SOC single point with band energies (24 atoms, 135 k-points, bands at 15 k-points): 31 s on 16 vCPUs (Intel Xeon).", "Together these used 83 vCPU-minutes."]}}